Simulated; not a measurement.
{"formula": "Ni6CuZn2", "space_group": "C2/m", "property": "orbital make-up of the electronic states", "method": {"name": "r²SCAN, with Löwdin's projections of the states", "program": "our DFT code", "known_error": "In our tests on 61 crystals, our DFT code and VASP agreed within 0.05 eV on a centre and 1 point on a share nine times in ten, but another choice of orbitals often changes a share by 10 to 60% of itself, and typically moves a centre by 0.1 eV, or by 0.3 for an early metal's d and 0.7 for a metal's p."}, "notes": ["Our DFT code projects the states on free atoms' orbitals, made orthogonal by Löwdin's method, and our own script averages over energy, so counts and shares are approximate.", "A shell's centre is the mean energy of the middle 80% of its filled states, over all its element's atoms, and its marks are the means around their 10% and 90% points. Its count includes its share of the bonds, so a formally empty shell has one too.", "In our tests against measurement (in arXiv:1505.05245 and arXiv:2007.11150), r²SCAN put the d states of Zn and Cd 1.6 to 3.2 eV too high.", "Energies are from the Fermi level, and states are counted down to −12 eV, or −17 for Zn 3d. A shell may have gaps between its marks, so its centre is a mean and needn't be a level. Weight in a distant band can pull a mark far out, and the centre too.", "Densities of states are of both spins, and are converged to about 5%, except beside narrow peaks and in dips. Those at the Fermi level are averaged over about 0.1 eV, so beside a steep edge they take in its tail.", "The rest of the states lies in shells that aren't named, such as most elements' outer s, or in no orbital, as between the atoms. Most metals' empty p shells aren't projected on, so their neighbours' counts and shares take in part of that weight.", "The remaining notes are on the crystal's structure and ground state.", "r²SCAN can give a metal moments that are too large, or that the real one lacks, and can choose the wrong order."], "caution": "The crystal's structure or ground state is in some doubt; see the notes after the results.", "structure": {"cell": {"a": 7.813, "b": 3.564, "c": 7.468, "beta": 107.31}, "sites": [["Ni", "4i", 0.0029, 0, 0.3389], ["Ni", "4i", 0.3352, 0, 0.1141], ["Ni", "4i", 0.3378, 0, 0.4466], ["Cu", "2a", 0, 0, 0], ["Zn", "4i", 0.3301, 0, 0.777]], "relaxed_in": "r²SCAN", "starting_structure": "a calculated one from the Alexandria database"}, "values": {"filled_shells": {"Ni 3d": {"electrons_per_atom": 8.9, "centre_eV": -1.83, "lower_mark_eV": -3.7, "upper_mark_eV": -0.5}, "Cu 3d": {"electrons_per_atom": 9.8, "centre_eV": -3.06, "lower_mark_eV": -4.2, "upper_mark_eV": -1.4}, "Zn 3d": {"electrons_per_atom": 10.0, "centre_eV": -7.35, "lower_mark_eV": -7.6, "upper_mark_eV": -6.6}}, "states_at_the_fermi_level_per_eV_per_atom": 0.71, "mean_states_per_eV_per_atom_in_ranges_from_the_fermi_level": {"−1.5 to 0 eV": 1.91, "−0.3 to 0 eV": 0.92, "0 to 0.3 eV": 0.64, "0 to 1.5 eV": 0.44}, "shares_at_the_fermi_level_percent": {"Ni 3d": 83, "Cu 3d": 3, "the rest": 13}, "states_at_the_fermi_level_per_eV_per_atom_of_its_element": {"Ni 3d": 0.89, "Cu 3d": 0.21, "Zn 3d": 0.013}}, "ground_state": {"method": "r²SCAN", "program": "our DFT code", "energy_above_hull_meV_per_atom": 28, "magnetic_order": "ferromagnetic", "kind_of_order_is_decided_in_this_method": false}, "notes_on_the_results": {"notes": ["Within 1.5 eV of the Fermi level the density of states, per eV and atom and averaged over about 0.1 eV, is highest (2.60) at −0.80 eV. Within 1.5 eV of the Fermi level it is lowest (0.29) at the upper end of that range.", "The remaining notes are on the crystal's structure and ground state.", "The magnetic order is undecided, since the lowest states are too close to rank with confidence."]}, "run_times": {"this_property": ["Our DFT code, r²SCAN single point with density of states (9 atoms, 605 k-points, 3,600-point k-mesh for the density of states, spin-polarised): 1.7 min on 16 vCPUs (AMD EPYC)."]}}